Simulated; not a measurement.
{"formula": "NH4Cl", "space_group": "P-43m", "property": "the elastic constants, and the bulk, shear and Young's moduli, in a hybrid", "method": {"name": "small strains in a hybrid, starting from the crystal as relaxed in PBE0", "program": "dft", "run_in": "PBE0", "as_run": ["The DFT code strained the relaxed crystal in PBE0. Its stresses are corrected for a coarse k-mesh by runs of r²SCAN."], "in_general": "The crystal is strained slightly along each independent direction, in the hybrid that relaxed it and its own magnetic order. Each cell's atoms are relaxed on a coarse k-mesh, and r²SCAN's change of stress on a fine one corrects for that, except in a magnetic or correlated insulator, or where a strain nearly closes r²SCAN's gap. The moduli are Hill's means at 0 K. The DFT code relaxes the crystal and each strained cell's atoms, and gives the stresses. Our own scripts combine them and fit the constants.", "caveats": ["At room temperature it is cubic, with its NH₄ ions in two orientations at random. This is the cubic form that it takes when cold, in which they all have the same."]}, "notes": ["The DFT code strained the relaxed crystal in PBE0. Its stresses are corrected for a coarse k-mesh by runs of r²SCAN."], "structure": {"cell": {"a": 3.862}, "sites": [["N", "1a", 0, 0, 0], ["H", "4e", 0.154, 0.154, 0.154], ["Cl", "1b", 0.5, 0.5, 0.5]], "relaxed_in": "PBE0", "starting_structure": "a calculated one from the Materials Project"}, "values": {"bulk_modulus_in_GPa": 23, "shear_modulus_in_GPa": 12, "Young's_modulus_in_GPa": 31}, "notes_on_the_results": {"notes": ["Elastic constants in GPa (atoms relaxed under strains of about 1%): C₁₁ = 44.4, C₁₂ = 12.3, C₄₄ = 10.0.", "A polycrystal, by Hill's mean: bulk modulus 23.0 GPa, shear modulus 12.1 GPa, Young's modulus 30.9 GPa, Poisson's ratio 0.28.", "Held at the hybrid's lattice and not its own, and with its atoms relaxed, r²SCAN gives a bulk modulus of 23.3 GPa and a shear modulus of 13.0 GPa."]}, "run_times": {"this_calculation": ["r²SCAN relaxation in a fixed cell for the elastic constants, 3 runs (6 atoms, 500 k-points): from 4 s (3 steps) to 10 s (5 steps) on 4 vCPUs (Intel Xeon), summing to 24 s.", "PBE0 relaxation in a fixed cell for the elastic constants, 2 runs (6 atoms, 54 k-points, 1 step): 5 s each on 16 vCPUs (AMD EPYC).", "r²SCAN single point for the elastic constants, 4 runs (6 atoms): from 3 s (54 k-points) to 5 s (500 k-points) on 4 vCPUs, summing to 17 s.", "Together these used 5.4 vCPU-minutes."]}}